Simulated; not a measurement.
{"formula": "Fe4(C2O4)(PO4)2·2H2O", "space_group": "P2_1/c", "property": "altermagnetism and spin splitting", "method": {"name": "r²SCAN+U+rVV10 (U = 2.5 eV on Fe)", "program": "dft", "known_error": "Its classing of a given order agreed with a second analysis for all 137 antiferromagnets in our tests, so it is as sure as the calculated order and structure."}, "notes": ["The remaining notes are on the crystal's structure and ground state.", "In our tests on oxides, the gap in r²SCAN with a U missed measured ones by 0.5 eV on average, and was about as often too wide as too narrow.", "r²SCAN+U+rVV10 can choose the wrong magnetic order, or give one to a crystal that really has none."], "caution": "The crystal's structure or ground state is in some doubt; see the notes after the results.", "structure": {"cell": {"a": 7.928, "b": 4.797, "c": 15.601, "beta": 116.02}, "sites": [["Fe", "4e", 0.0762, 0.0298, 0.3624], ["Fe", "4e", 0.3931, 0.5231, 0.3047], ["H", "4e", 0.1362, 0.7593, 0.0215], ["H", "4e", 0.2932, 0.5317, 0.0379], ["C", "4e", 0.4341, 0.1246, 0.9924], ["P", "4e", 0.1886, 0.528, 0.6897], ["O", "4e", 0.0398, 0.6463, 0.5959], ["O", "4e", 0.1508, 0.6674, 0.7706], ["O", "4e", 0.1823, 0.2092, 0.693], ["O", "4e", 0.2105, 0.6691, 0.9923], ["O", "4e", 0.3342, 0.1977, 0.9069], ["O", "4e", 0.3864, 0.6351, 0.7101], ["O", "4e", 0.4373, 0.2374, 0.0652]], "relaxed_in": "r²SCAN+U+rVV10 (U = 2.5 eV on Fe)", "starting_structure": "a calculated one from the Materials Project"}, "values": {"is_altermagnet": false, "largest_spin_moment_within_a_sphere_μB": 3.41, "best_other_order_less_best_altermagnet_meV_per_magnetic_atom": -1.4}, "ground_state": {"method": "r²SCAN+U+rVV10", "program": "dft", "energy_above_hull_meV_per_atom": 30, "magnetic_order": "antiferromagnetic"}, "notes_on_the_results": {"notes": ["In the calculated order, spins are parallel out to 3.48 Å, and opposed in all of the Fe2–Fe2 pairs at 3.75 Å and in all of the Fe1–Fe2 pairs at 3.84 Å. An element's sites are numbered as they come in the structure. The real crystal's pattern can be another.", "It isn't an altermagnet, since an inversion takes one spin's atoms to the other's, which makes the two spins' bands the same at every k-point. Of the orders that were searched, the best altermagnet lies 1.4 meV per Fe higher. That compares the best order of each sort on the structure and k-points of the search's rougher runs, and so leaves out what each gains by relaxing.", "The remaining notes are on the crystal's structure and ground state.", "Learned potentials relaxed some other structures of this formula and put them higher, and DFT didn't calculate them, so one may still be lower."]}}